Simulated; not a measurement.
{"formula": "MgNbRuIn", "space_group": "F-43m", "property": "piezoelectric response", "method": {"name": "r²SCAN, from the Berry phases and stresses of strained cells, the Born charges and the vibrations at Γ, at 0 K", "program": "dft", "known_error": "In our tests of r²SCAN on three crystals like wurtzite, d₃₃ was 2 to 20% from the measured one, and a soft crystal's coefficients, or those whose electrons' and atoms' parts largely cancel, can be much further off."}, "notes": ["The coefficients are the independent ones of one domain, in Voigt's notation, with x along a and y in the plane of a and b. e is for a held strain, and d for a free crystal. Both change sign in the inverted crystal.", "The remaining notes are on the crystal's structure and ground state.", "In an intermetallic compound, boride, carbide or silicide of a transition metal, the gap in r²SCAN can be too wide as well as too narrow."], "structure": {"cell": {"a": 6.46}, "sites": [["Mg", "4a", 0, 0, 0], ["Nb", "4c", 0.25, 0.25, 0.25], ["Ru", "4b", 0.5, 0.5, 0.5], ["In", "4d", 0.75, 0.75, 0.75]], "relaxed_in": "r²SCAN", "starting_structure": "a calculated one from the Open Quantum Materials Database"}, "values": {"largest_longitudinal_e_C_per_m2": 3.73, "largest_longitudinal_d_pC_per_N": 25.3, "largest_shear_d_pC_per_N": 43.9, "size_of_hydrostatic_d_pC_per_N": 0.0, "largest_longitudinal_g_mV_m_per_N": 41.2, "largest_thickness_coupling_k2_percent": 10.5, "largest_shear_thickness_coupling_k2_percent": 23.1, "largest_clamped_film_e31f_C_per_m2": 3.41, "largest_harvesting_figure_GPa": 22.1, "e_C_per_m2": {"e14": -3.23}, "d_pC_per_N": {"d14": -43.9}, "elastic_constants_GPa": {"C11": 190, "C12": 134, "C44": 73.7}}, "ground_state": {"method": "r²SCAN", "program": "dft", "energy_above_hull_meV_per_atom": 70, "magnetic_order": "none"}, "notes_on_the_results": {"notes": ["The longitudinal e is largest in size along [111], at −3.73 C/m². Of that, −0.66 comes from the electrons with the atoms held, and −3.07 from the atoms' shifts, to which the vibration at 168 cm⁻¹ (54% Ru and 36% Nb, by kinetic energy) gives −3.22.", "A plate's most nearly longitudinal thickness vibration has a coupling k² of up to 10.5%, with the plate's normal along [111]. Along it, the static permittivity with the cell held is 53.5, and the stiffness against stretching is 251 GPa. A shear thickness vibration's k² is up to 23.1%, with the normal along [110]. Its motion is along (x, y, z) = (0.00, 0.00, 1.00), with an e of 3.23 C/m² in size and a stiffness at zero field of 73.7 GPa. The static permittivity along that normal is 53.5.", "In a film that its substrate holds in the plane, the transverse coefficient e₃₁,f, which is the charge on its faces for a stretch in the plane, is up to 3.41 C/m² in size, with the film's normal along [111]. With that normal, e₃₁,f is +3.41 C/m² for any stretch in the plane. Of the +3.41, +0.61 comes from the electrons with the atoms held, and +2.80 from the atoms' shifts, to which the vibration at 168 cm⁻¹ (54% Ru and 36% Nb, by kinetic energy) gives +2.94. The harvesting figure e₃₁,f²/ε is up to 22.1 GPa, with the normal along [001], where e₃₁,f is 3.23 C/m² in size and the film's relative permittivity is 53.5.", "In size, the largest longitudinal d is 25.3 pC/N, along [111]. The largest voltage coefficient g of a plate with electrodes on its faces, which is d over the free crystal's permittivity, both along its normal, is 41.2 mV m/N, along [111]. The largest shear coefficient of any cut is 43.9 pC/N in size, with the field along [001], and the shear in the plane normal to the field. The crystal isn't polar, so an equal pressure on all sides gives no polarisation."]}, "run_times": {"this_property": ["r²SCAN DFPT Γ-point phonons, permittivity and Born charges with their ground state (4 atoms, 7×7×7 k-mesh, further k-points of its own for the field's response): 35 s on 4 vCPUs (Intel Xeon).", "r²SCAN single point with Berry-phase polarisation, 3 runs (4 atoms, 8×8×8 k-mesh): 7 to 13 s each on 4 vCPUs (Intel Xeon), summing to 33 s.", "Together these used 4.5 vCPU-minutes."]}}